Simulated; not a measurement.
{"film": "WSi2", "face": "tetragonal WSi₂(112)", "precursor": "WBr5", "co_reactants": ["SiHCl3", "H2"], "about": "A calculated cycle of thermal atomic layer deposition (ALD), in growth on one face of the film itself, so it says nothing of nucleation on another material. Its values are calculated, and use a measurement only where they say so. The precursor and the process may never have been tried, and volatility wasn't calculated. * marks an adsorbed species, (g) a gas and (s) a solid. Formulas show which atoms are joined, and no multiple bonds.", "caveat": "In rev-vdW-DF2's tests of this slab with Cl, CO and an adatom, a finer k-mesh than the energies' moved an energy of adsorption by up to 0.005 eV (0.3%), a wider cell (where the site was the same) by 0.04 eV (2.4%), and more held layers by 0.09 eV (5.5%), where the percentages are of those energies' mean size. Its outer atoms shift off their symmetric places, in patterns that lie within 0.02 eV a cell of one another. The film is taken to be this form of the crystal, though it may grow in another, or be amorphous.", "series": ["Thermal ALD on tetragonal WSi₂(112) with SiHCl3 and then H2, in which the metal's precursor changes", "Thermal ALD on tetragonal WSi₂(112) from WBr5, in which the co-reactant changes", "Thermal ALD from WBr5 and SiHCl3 and then H2, in which the film or its face changes"], "conditions": "WBr5 at 10 Pa for 2 s, then SiHCl3 at 100 Pa for 10 s, then H2 at 100 Pa for 10 s, each followed by 5 s in vacuum.", "method": {"slab": "The slab was cut from the crystal at rev-vdW-DF2's lattice (a = 3.226, c = 7.858 Å), and is 8.4 Å thick, with its lowest 57% of atoms held and Si outermost. In rev-vdW-DF2 it had the lowest surface energy of 19 endings of 9 low-index faces that aren't polar, each in its smallest cell, at chemical potentials midway between those of the film's equilibria with its two neighbouring solids.", "dft": "Plane-wave PAW DFT in our DFT code. Each adsorbed fragment and each step was calculated alone on a slab about 11 to 14 Å wide. Learned potentials proposed poses and paths, and rev-vdW-DF2 gave the structures and the adsorbates' harmonic vibrations. r²SCAN+rVV10, optB88-vdW and RPBE are single points on those. optB88-vdW is close kin to rev-vdW-DF2, so their agreement shows little. RPBE has no dispersion, and can leave a molecule unbound on those structures, which acts as a false barrier to its landing, so its kinetics means little for bulky precursors.", "network": "The steps were listed by rule: the loss of each ligand, the scissions of small fragments, chosen transfers of H and of ligands, and the ways to volatile products. A step outside that list may be faster. A metal complex or silane that any of our cycles doses is taken only in the pose in which it lands, even where a step makes it on the face. Some have a form that is lower by 0.2 to about 2 eV, so such a step can be far too slow.", "rates": "Harmonic transition-state theory, on the adsorbates' own modes less a saddle's lowest, with those under 50 cm⁻¹ raised to that, and ideal gases with their full entropy. There's no tunnelling, and equivalent paths count once. Diffusion and a molecule's landing in its adsorbed state are assumed to have no barrier. An atom joins or leaves a solid, with no barrier, as a bare adatom. On a flat face a lone one usually lies well above the solid, so the last ligand may leave more easily at a real step or island. A metal atom can also do so with one of the face's O, as at a kink, and in a further run with one halogen. Either can give etching, which may or may not be real. Where DFT's layers of a compound film's own elements, or of Al or Zn, gather into islands, atoms also pass straight between those and the solids, which can speed etching as well as growth, though a step's values are a lone adatom's. Other atoms first have to leave theirs.", "simulation": "Our own mean-field rate equations, with 15 sites a nm² and nothing fitted to measurements, ran from the clean face for up to 100 cycles. Residues can go on building up for thousands, so even a growth that isn't marked as still changing may later fall, or stop. By-products never return, one with a metal, Si or B but no C or H leaves no faster than its vapour pressure in that functional allows (where it isn't also a reactant, and the calculated solids and 100 Pa of O2 can make it up; RPBE's is often many powers of ten above the others', and can give false etching), and the face keeps its structure. In a cycle, residues stay on top and block the face, and a solid that their chemical potentials favour is only noted. The precursor was also run by itself, on the steps that all its cycles on this face share, and once more with its metal's carbides, nitrides, oxides and phosphides free to grow and one atomic layer of the film within reach. Any carbon of its own can also become graphite, with no barrier, in a third such run, and in no other. In those three its own O, and its N except on a nitride, are crowded as its other fragments are. No other solid has a surface of its own, so the model can miss the growth of an oxide that ends a real window. The cycles ended sooner only where they repeated exactly, or were very slow to integrate. Any others are marked as still changing if their deposit varied by over 5% plus 0.005 atoms a nm² in the last 30, unless they swing. A swing's mean can depend on the time steps. The metal and each calculated compound of the film's two elements can grow, with no barrier to nucleation or to mixing, though a bare metal atom reaches a compound only through its pure solid, and one atomic layer of the earlier film can react in each cycle, or in the whole of a reactant's run by itself. Many windows rest on that depth. Si or B that nothing takes up stays adsorbed, so its dose limits itself by assumption. Bare foreign adatoms that are under 1e-20 a site name no solid, unless the face also holds islands of them, or bare carbon chains. A gas whose solids weren't calculated is assumed to have another halide's vapour pressure: WBr3 takes WCl3's and WBr4 takes WCl4's. In rev-vdW-DF2 at 300 °C, 37 pairs of one metal's like chlorides, bromides and iodides, of which at least one was under 100 Pa, differed by a mean 0.8 powers of ten (6% of the free energy of vaporisation), and Mo's and Rh's fluorides by up to 4.", "crowding": "A fragment's binding weakens as in DFT's layers of it, or of one with the same two or more atoms other than H, and steeply beyond the densest, which a small cell can make too sharp for a large ligand. Any other, and NH3, is raised by the layer's spreading pressure times its van der Waals footprint, and if it's volatile by at most its binding. Any attraction in DFT's layers is left out, unless single atoms gather into islands. A gas with a calculated vapour pressure counts as volatile above 1e-4 Pa, a sharp switch that can itself start or stop the growth. Only this cycle's own layers lend their curves, so another cycle on this face may crowd the same fragment differently. A molecule that may lie on top of the layer takes almost no room, so one that evaporates slowly can pile up past a layer. A metal complex's saddle is raised as its reactants are, and any other by the mean of its two sides. There are no hydrogen bonds between unlike species, so NH3 and H2O are hindered too much. In 5678 of our rev-vdW-DF2 calculations of a fragment or a saddle in a layer of another, made after this rule was chosen, the mean rise was 0.52 eV, and 0.80 eV by this rule, whose mean error was 0.50 eV (77% of the rises' mean size). 40% of those layers were of O, CO, Cl or F, and 75% on pure metals. A full layer can jam, since a step's products need their whole size in it, which can give a false lack of growth. Growth can be very sensitive to those sizes: making one residue 7% smaller cut one cycle's a hundredfold, and giving fragments that differ only in H their own sizes, in place of one, moved some onsets by over 200 K, in several functionals alike. The model also assumes that H crowds only H, that bare metal atoms crowd only each other, that a co-reactant's own O, N, halogen, Si, B, Al or Zn species crowd only each other (but for O beside a halide or oxide precursor), and that all the rest crowd each other. In DFT's layers those groups do crowd each other. The assumption stands in for a real layer's defects and for reactions on top of it, so the groups' amounts can add up to more than a real face holds. One further run has a single group."}, "checks_against_measurements": ["This model missed our pass mark against published processes (70% of each outcome right, and temperatures within 50 K, better than guessing their median and 75% in order). So did an earlier version, whose cases guided its changes. It ran at its own doses, on flat faces, and is fitted to no case, but wasn't built blind to any. Growth counted, self-limited or not, at any temperature that the paper tried, unless one foreign solid stayed favoured. The figures are rev-vdW-DF2's. Its new cases are too few for a pass. Of 6 processes that grew the metal, it grew it in 3, but all of those are just old cases with one more dose. In 6 that grew an oxide or a nitride, it grew no metal, but nothing else either. For 7 precursors, its temperatures of decomposition were a mean 219 K from the published ones (42% of the absolute temperature; +162 K with its sign), or 120 K (23%; +40 K) if their carbon can become graphite, against 85 K for guessing their median. Many of the published ones are only upper bounds, and one is disputed. On the old cases, which are no test of the changes, it grew the metal in 19 of the 24 that did (RPBE in 4, and rev-vdW-DF2 in 2 if every adsorbate crowds every other), and wrongly in 3 of the 11 that didn't. It was off by 78 K (16%; +58 K) in 18 lowest reported temperatures of growth, against 47 K for guessing, and by 267 K (50%; +255 K) in 8 of decomposition, or 126 K (24%; +37 K) with graphite, against 86 K. Temperatures outside 50 to 650 °C count as those ends, and without graphite 9 of the 15 precursors didn't decompose below 650 °C. Most of the processes that grew the metal burn the ligands of Ru, Rh or Ir, and none confirms the model's growth from a chloride, or of a silicide or an aluminide.", "Against the tabulated enthalpies of 26 whole reactions of 12 precursors (halides, carbonyls and RuO₄), for each molecule of precursor, the mean absolute error was 1.57 eV (47% of the mean size) in rev-vdW-DF2, 1.59 (47%) in r²SCAN+rVV10, 1.94 (57%) in optB88-vdW and 1.76 (52%) in RPBE. Every one was too far uphill in every method, so the methods' spread doesn't show this error. VASP repeated three of them in all but RPBE, and was a further 0.05 to 0.36 eV uphill (2% to 13% of the error). In rev-vdW-DF2, 93 differences between them of over 0.3 eV (5.1 on average) were 15% off, and 95% had the right sign. So rev-vdW-DF2 missed our pass mark (0.5 eV and 15%). For 3 that burn two precursors' ligands, the mean absolute error was 5.53 eV (8.9% of the mean size) in rev-vdW-DF2, 4.46 (7.1%) in r²SCAN+rVV10, 5.67 (9.1%) in optB88-vdW and 4.88 (7.8%) in RPBE. So rev-vdW-DF2 missed our pass mark (the same).", "Against 15 barriers of small molecules on Ru, Rh, Ir and NiAl, derived from measurements (three are those of functionals that match molecular beams, one of them RPBE), the mean absolute error was 0.41 eV (46% of the mean size) in rev-vdW-DF2, 0.50 (55%) in r²SCAN+rVV10, 0.35 (39%) in optB88-vdW and 0.16 (18%) in RPBE. On average rev-vdW-DF2 put the 7 from the gas 0.56 eV (77%) too low, the 5 splittings on the surface 0.29 eV (31%) too low and the 3 recombinations 0.28 eV (22%) too high. In rev-vdW-DF2, 29 differences between them of over 0.2 eV (0.87 on average) were 58% off, and 86% had the right sign. So rev-vdW-DF2 missed our pass mark (0.2 eV and 25%, with differences under 50% off and 85% right in sign). RPBE met it. Trends between faces are barely tested. No measured case had a halogen, a precursor or a large ligand, or was on Mo or a silicide.", "Against 9 binding energies of H, O and small molecules on Ru, Rh and Ir, derived from measurements, the mean absolute error was 0.33 eV (29% of the mean size) in rev-vdW-DF2, 0.49 (43%) in r²SCAN+rVV10, 0.33 (29%) in optB88-vdW and 0.29 (25%) in RPBE. In rev-vdW-DF2, all of them were too strong. RPBE's error is mostly that of NH₃ and two alkanes, which it binds too weakly or not at all. In rev-vdW-DF2, 7 differences between them of over 0.2 eV (0.61 on average) were 25% off, and 100% had the right sign. So rev-vdW-DF2 missed our pass mark (0.2 eV and 25%, with differences under 50% off and 85% right in sign). Trends between faces are barely tested. No measured case had a halogen, a precursor or a large ligand, or was on Mo or a compound."], "this_network": {"fragments": 49, "steps": {"with a saddle": 63, "with no saddle on their lowest proposed path": 4, "with an estimated top": 1, "dropped, since a fragment of theirs falls apart by itself": 2}, "layers": 8}, "how_steps_are_given": "Each functional's list is the reaction energy and the barrier (electronic, in eV), and log10 of the rate constant per second at 200, 300 and 400 °C. All are for the bare face, and count from reactants that lie apart, so crowding changes them. A rate is the constant times each reactant's coverage, and a landing's is for one site at its dose's pressure. The bonds and the prefactor are rev-vdW-DF2's, and the prefactor goes with the electronic barrier at 300 °C. The lists of fastest steps rank only scissions, chosen transfers and desorption, and not additions or most other reverse steps, which may be faster.", "cycle": {"simulation": "rev-vdW-DF2's at 325 °C", "outcome": "self-limited growth, off the film's composition", "its last cycle's balance for each W atom, to two figures, without traces but with side reactions, which an endless supply of gas can make huge": "270 WBr5(g) + 1.9 H2(g) → W(s) + 270 WBr4(g) + 140 Br2(g) + 3.7 HBr(g)", "doubt": "For its gases to leave at 325 °C, the model's crowding has to weaken their binding: Br2's by at least 2.1 eV. On a real face they may stay, or react in another way.", "route": "One closed route along that cycle's net flows, for one unit of W. Others run beside it, so its net reaction needn't be the balance. By rev-vdW-DF2's free energies, about 1e-3 Pa of each by-product would stop it, and the model lets none build up. On balance this route takes up no SiHCl3 and H2.", "net": {"reaction": "WBr5(g) → W(s) + 5/2 Br2(g)", "electronic energy, and free energy at 200, 300 and 400 °C with each gas at 1 bar, in eV": {"rev-vdW-DF2": [3.13, 2.22, 2.04, 1.87], "r²SCAN+rVV10": [3.61, 2.7, 2.53, 2.36], "optB88-vdW": [3.35, 2.45, 2.27, 2.1], "RPBE": [3.13, 2.23, 2.05, 1.88]}, "agreement": "The functionals agree on the sign at 300 °C, where they differ by up to 0.49 eV, or 22% of its mean size.", "by_other_methods": {"about": "Enthalpy at 298 K, partly from measurement. The gases and the solid's free atoms are in each method, in Gaussians, with rev-vdW-DF2's vibrations. The atoms condense by their elements' measured enthalpies of sublimation (CRC Handbook, 2000), and a compound forms from its elements in rev-vdW-DF2. It has no spin–orbit coupling, whose lowering of a heavy atom would put deposition further downhill. No rate or simulation uses it. Against the tabulated enthalpies of 12 reductions of gaseous halides and oxides by H₂, the mean absolute error was 0.46 eV (20% of the mean size) in ωB97M-V, 0.55 (23%) in ωB97M(2) and 0.35 (15%) in CCSD(T). So ωB97M-V missed our pass mark (0.5 eV and 15%). On the 26 reactions by which the slabs' methods were checked, the mean absolute error was 0.72 eV (21% of the mean size) in ωB97M-V, 0.85 (25%) in ωB97M(2) and 0.32 (9.4%) in CCSD(T). On the 3 that burn ligands, the mean absolute error was 1.68 eV (2.7% of the mean size) in ωB97M-V, 1.68 (2.7%) in ωB97M(2) and 0.32 (2.1%) in CCSD(T) (on the 1 that gave a value). No scored case had Rh or Ir.", "enthalpy_at_25_°C_eV": {"CCSD(T)": 3.06, "ωB97M-V": 2.52, "ωB97M(2)": 3.44}}}, "doses": [{"dose": "WBr5", "sum": "WBr5(g) + 3 Br* → WBr3* + 5/2 Br2(g)", "steps": [{"step": "WBr5(g) → WBr5*", "rev-vdW-DF2": [-3.42, 0.0, 3.5, 3.5, 3.4], "r²SCAN+rVV10": [-3.75, 0.0, 3.5, 3.5, 3.4], "optB88-vdW": [-3.39, 0.0, 3.5, 3.5, 3.4], "RPBE": [-1.75, 0.0, 3.5, 3.5, 3.4]}, {"step": "WBr5* → WBr4* + Br*", "rev-vdW-DF2": [-0.63, 0.11, 11.5, 11.7, 11.9], "r²SCAN+rVV10": [-0.44, 0.09, 11.8, 11.9, 12.1], "optB88-vdW": [-0.63, 0.09, 11.7, 11.9, 12.0], "RPBE": [-0.63, 0.0, 13.0, 12.9, 12.9], "bonds_at_the_saddle": "W–Br 3.55 Å", "log10_prefactor": 12.7}, {"step": "WBr4* → WBr3* + Br*", "note": "In DFT further bonds parted beyond its top.", "rev-vdW-DF2": [-2.06, 0.04, 12.0, 12.0, 12.1], "r²SCAN+rVV10": [-2.39, 0.0, 12.5, 12.5, 12.4], "optB88-vdW": [-1.94, 0.04, 11.9, 12.0, 12.1], "RPBE": [-2.34, 0.05, 11.8, 11.9, 12.0], "bonds_at_the_saddle": "W–Br 2.88 Å", "log10_prefactor": 12.4}, {"step": "2 Br* → Br2(g)", "times": "5/2", "note": "No minimum was found for Br2*, whose pieces stand for it.", "rev-vdW-DF2": [4.09, 4.09, -27.8, -20.3, -15.1], "r²SCAN+rVV10": [4.5, 4.5, -32.1, -23.9, -18.2], "optB88-vdW": [4.14, 4.14, -28.3, -20.8, -15.5], "RPBE": [3.61, 3.61, -22.7, -16.2, -11.6], "log10_prefactor": 15.6}]}, {"dose": "H2", "sum": "WBr3* → W(s) + 3 Br*", "steps": [{"step": "WBr3* → WBr2* + Br*", "rev-vdW-DF2": [-0.24, 0.18, 10.4, 10.7, 11.0], "r²SCAN+rVV10": [-0.29, 0.19, 10.3, 10.7, 10.9], "optB88-vdW": [-0.27, 0.18, 10.4, 10.8, 11.0], "RPBE": [-0.44, 0.15, 10.7, 11.0, 11.2], "bonds_at_the_saddle": "W–Br 3.07 Å", "log10_prefactor": 12.3}, {"step": "WBr2* → WBr* + Br*", "rev-vdW-DF2": [-0.28, 0.38, 8.4, 9.1, 9.6], "r²SCAN+rVV10": [-0.3, 0.5, 7.1, 8.0, 8.7], "optB88-vdW": [-0.31, 0.37, 8.5, 9.2, 9.6], "RPBE": [-0.46, 0.4, 8.1, 8.8, 9.4], "bonds_at_the_saddle": "W–Br 2.78 Å", "log10_prefactor": 12.4}, {"step": "WBr* → W* + Br*", "rev-vdW-DF2": [0.99, 1.19, -0.3, 1.9, 3.5], "r²SCAN+rVV10": [1.06, 1.33, -1.7, 0.8, 2.5], "optB88-vdW": [0.98, 1.19, -0.3, 1.9, 3.5], "RPBE": [1.03, 1.29, -1.3, 1.1, 2.8], "bonds_at_the_saddle": "W–Br 3.35 Å", "log10_prefactor": 12.4}, {"step": "W* → W(s)", "reaction_energy_eV": {"rev-vdW-DF2": -1.45, "r²SCAN+rVV10": -1.53, "optB88-vdW": -1.44, "RPBE": -1.31}}]}]}, "competing_reactions": {"fastest_steps_of_each_reactant_and_ligand": {"WBr5*": [{"step": "WBr5* → WBr4* + Br*", "values": "as above"}, {"step": "WBr5* + Si* → WBr4* + SiBr*", "note": "In DFT further bonds parted beyond its top.", "rev-vdW-DF2": [-0.07, 0.85, 3.5, 5.1, 6.2], "r²SCAN+rVV10": [0.1, 0.84, 3.6, 5.1, 6.3], "optB88-vdW": [-0.13, 0.84, 3.5, 5.1, 6.2], "RPBE": [-0.06, 0.84, 3.6, 5.1, 6.2], "bonds_at_the_saddle": "W–Br 3.26 Å, Br–Si 2.42 Å", "log10_prefactor": 12.5}, {"step": "WBr5* + SiCl3* → WBr4* + SiBrCl3*", "note": "In DFT further bonds parted beyond its top.", "rev-vdW-DF2": [0.96, 1.2, -0.9, 1.3, 2.9], "r²SCAN+rVV10": [1.29, 1.32, -2.2, 0.3, 2.0], "optB88-vdW": [0.96, 1.42, -3.2, -0.6, 1.3], "RPBE": [0.89, 1.98, -9.2, -5.5, -2.9], "bonds_at_the_saddle": "W–Br 3.21 Å, Br–Si 3.26 Å", "log10_prefactor": 11.9}, {"step": "WBr5* → WBr5(g)", "rev-vdW-DF2": [3.42, 3.42, -17.2, -11.1, -6.8], "r²SCAN+rVV10": [3.75, 3.75, -20.8, -14.1, -9.3], "optB88-vdW": [3.39, 3.39, -16.9, -10.8, -6.6], "RPBE": [1.75, 1.75, 0.5, 3.6, 5.7], "log10_prefactor": 18.9}], "SiHCl3*": [{"step": "SiHCl3* → SiHCl3(g)", "rev-vdW-DF2": [0.4, 0.4, 12.3, 12.8, 13.1], "r²SCAN+rVV10": [0.41, 0.41, 12.1, 12.7, 13.1], "optB88-vdW": [0.5, 0.5, 11.2, 11.9, 12.4], "RPBE": [-0.22, 0.0, 13.0, 13.1, 13.1], "log10_prefactor": 16.3}, {"step": "SiHCl3* → SiCl3* + H*", "rev-vdW-DF2": [-1.3, 0.46, 7.7, 8.4, 8.9], "r²SCAN+rVV10": [-1.46, 0.52, 7.0, 7.8, 8.5], "optB88-vdW": [-1.28, 0.51, 7.1, 7.9, 8.5], "RPBE": [-1.26, 0.64, 5.7, 6.8, 7.6], "bonds_at_the_saddle": "Si–H 1.60 Å", "log10_prefactor": 12.4}, {"step": "SiHCl3* → SiHCl2* + Cl*", "rev-vdW-DF2": [-1.37, 0.53, 6.5, 7.4, 8.1], "r²SCAN+rVV10": [-1.5, 0.63, 5.4, 6.6, 7.4], "optB88-vdW": [-1.35, 0.56, 6.1, 7.1, 7.9], "RPBE": [-1.32, 0.67, 5.0, 6.2, 7.1], "bonds_at_the_saddle": "Si–Cl 2.20 Å", "log10_prefactor": 12.1}], "H2*": [{"step": "H2* → H2(g)", "rev-vdW-DF2": [0.06, 0.06, 11.3, 11.2, 11.2], "r²SCAN+rVV10": [0.06, 0.06, 11.4, 11.3, 11.2], "optB88-vdW": [0.08, 0.08, 11.1, 11.1, 11.1], "RPBE": [-0.02, 0.0, 12.2, 12.0, 11.8], "log10_prefactor": 11.8}, {"step": "H2* → 2 H*", "rev-vdW-DF2": [-1.08, 0.65, 3.4, 4.4, 5.1], "r²SCAN+rVV10": [-1.31, 0.6, 3.8, 4.8, 5.4], "optB88-vdW": [-1.08, 0.72, 2.7, 3.8, 4.6], "RPBE": [-1.06, 0.73, 2.5, 3.7, 4.5], "bonds_at_the_saddle": "H–H 0.95 Å", "log10_prefactor": 10.1}, {"step": "H2* + Br* → HBr* + H*", "rev-vdW-DF2": [0.79, 1.03, -1.1, 0.7, 1.9], "r²SCAN+rVV10": [0.78, 1.01, -0.8, 0.9, 2.0], "optB88-vdW": [0.82, 1.1, -1.8, 0.1, 1.4], "RPBE": [0.82, 1.15, -2.4, -0.4, 1.0], "bonds_at_the_saddle": "H–H 1.02 Å, H–Br 1.71 Å", "log10_prefactor": 9.7}]}, "the_precursor_alone": {"about": "One dose and purge of the precursor on the clean face at 400 °C, in rev-vdW-DF2's simulation.", "gases_given_off_less_taken_up_per_nm2": {"WBr5(g)": -1400, "WBr4(g)": 1400, "Br2(g)": 700, "SiBr2(g)": 7.0, "SiBr4(g)": 3.0, "Br(g)": 0.2}, "left_on_each_nm2": {"Br*": 2.1, "WBr3*": 1.6}, "doubt": "For its gases to leave at 400 °C, the model's crowding has to weaken their binding: Br2's by at least 1.9 eV. On a real face they may stay, or react in another way.", "one_of_its_routes": "WBr5(g) → WBr4(g) + 1/2 Br2(g)", "steps": [{"step": "WBr5(g) → WBr5*", "values": "as above"}, {"step": "WBr5* → WBr4* + Br*", "values": "as above"}, {"step": "WBr4* → WBr4(g)", "rev-vdW-DF2": [3.27, 3.27, -15.7, -9.9, -5.8], "r²SCAN+rVV10": [3.07, 3.07, -13.7, -8.2, -4.3], "optB88-vdW": [3.21, 3.21, -15.1, -9.3, -5.3], "RPBE": [1.5, 1.5, 3.1, 5.7, 7.5], "log10_prefactor": 18.8}, {"step": "2 Br* → Br2(g)", "times": "1/2", "values": "as above"}]}, "by_thermodynamics": {"about": "Each reactant's most favourable overall reaction by itself or with the film, whatever its rate, among the calculated solids and this network's gases, by rev-vdW-DF2's free energy at 300 °C.", "WBr5": {"reaction": "5/8 WSi2(s) + WBr5(g) → 13/8 W(s) + 5/4 SiBr4(g)", "electronic energy, and free energy at 200, 300 and 400 °C with each gas at 1 bar, in eV": {"rev-vdW-DF2": [-1.98, -2.08, -2.09, -2.11], "r²SCAN+rVV10": [-2.08, -2.17, -2.19, -2.21], "optB88-vdW": [-1.98, -2.07, -2.09, -2.11], "RPBE": [-1.96, -2.05, -2.07, -2.09]}, "agreement": "The functionals agree on the sign at 300 °C, where they differ by up to 0.12 eV, or 6% of its mean size."}, "SiHCl3": {"reaction": "SiHCl3(g) → 1/4 Si(s) + 3/4 SiCl4(g) + 1/2 H2(g)", "electronic energy, and free energy at 200, 300 and 400 °C with each gas at 1 bar, in eV": {"rev-vdW-DF2": [-0.01, -0.08, -0.09, -0.1], "r²SCAN+rVV10": [0.0, -0.07, -0.08, -0.09], "optB88-vdW": [0.0, -0.06, -0.07, -0.09], "RPBE": [0.08, 0.01, 0.0, -0.01]}, "agreement": "The functionals disagree on the sign at 300 °C, where they differ by up to 0.09 eV."}, "H2": "none"}, "decomposition_in_the_gas": {"method": "Single points in Gaussian bases in our DFT code, on PBE0-D3(BJ) structures, for the single steps that a search with the learned potential OrbMol-v2 found likeliest. Saddles have transition-state theory's rates, and bonds that break without one a ceiling, from rejoining at every collision. The rates are for 10 Pa of the vapour in 100 Pa of N2, and are forward ones alone, so less is lost where the products rejoin. Surfaces, chains and routes of several steps aren't counted, and can be far faster. Against 5 measured rates of silanes' and aluminium alkyls' eliminations at high pressure, the rates were off by a mean factor of 18.1 in ωB97M-V, 19.8 in PBE0-D3(BJ) and 86.0 in r²SCAN-D4. As free-energy barriers, in ωB97M-V, 8 differences between them of over 0.2 eV (0.68 on average) were 29% off, and 100% had the right sign. So ωB97M-V missed our pass mark (tenfold, with differences under 50% off and 85% right in sign). No transition metal's rate was checked, nor the slowing at low pressure. These rates aren't in the simulation.", "WBr5": {"fastest_at_400_°C": "WBr5 → WBr4 + Br", "log10 of a ceiling on the calculated channels' forward rate per second at 200, 300 and 400 °C": {"ωB97M-V": [-2.6, 0.2, 1.9], "PBE0-D3(BJ)": [-5.3, -1.8, 0.4], "r²SCAN-D4": [-6.3, -2.6, -0.2], "ωB97M(2)": [-5.9, -2.2, 0.1], "CCSD(T)": [-4.8, -1.4, 0.7]}}, "SiHCl3": {"fastest_at_400_°C": "SiHCl3 → SiCl2 + HCl", "log10 of the calculated channels' forward rate per second at 200, 300 and 400 °C": {"ωB97M-V": [-18.0, -12.5, -8.6], "PBE0-D3(BJ)": [-16.2, -11.0, -7.4], "r²SCAN-D4": [-15.6, -10.5, -7.0], "ωB97M(2)": [-18.8, -13.1, -9.2], "CCSD(T)": [-18.4, -12.8, -8.9]}}, "H2": {"fastest_at_400_°C": "H2 → 2 H", "log10 of a ceiling on the calculated channels' forward rate per second at 200, 300 and 400 °C": {"ωB97M-V": [-39.8, -31.6, -25.8], "PBE0-D3(BJ)": [-38.0, -30.1, -24.5], "r²SCAN-D4": [-39.4, -31.3, -25.6], "ωB97M(2)": [-39.8, -31.6, -25.8], "CCSD(T)": [-40.2, -31.9, -26.1]}}}}, "simulated_growth": {"about": "Simulated every 25 °C. Growth is the metal's atoms a nm² in the last cycle, and counts from 0.15. It's unlimited, as in chemical vapour deposition, if it's over 30 or if a dose of the precursor by itself still deposits over a quarter as much after 200 to 1,900 s of it, on the shared steps, which lack any traps or routes that this cycle's add. That deposit may then still be changing, by tenfold or more. What one reactant deposits otherwise is named at about that share, and etching is a net loss of the metal. Such rates assume an endless supply of gas. Self-limited growth needn't be saturated, since the cycle may clear the residues that stop a reactant by itself. A window is where growth is self-limited, the metal's share of the deposit is within 9 at.% of the film's, the precursor doesn't go on depositing with its residues, and no foreign solid is named. One is named only if it's favoured at the end of every dose (in unlimited growth, of the precursor's), among the elements and the incomplete set of compounds, nearly all binary, that were calculated. The face also has to hold over one atom a nm² of each of its foreign elements, even if only in whole ligands, so a solid may be favoured within a window too. Of several, the one that gains most for each of its atoms is named, though another may be more stable. All four functionals put every checked deposition from a halide, a carbonyl or RuO4 too far uphill, by about half of its enthalpy's mean size, so a lack of growth, or etching, may be false even where they agree.", "doubt": "Any metal from the precursor by itself grows at this compound face's rates, though it would soon cover the face, so such growth may be false. WBr4 (which is assumed to be as volatile as WCl4) leaves as fast as its vapour pressure in the model allows at 150 °C in rev-vdW-DF2; 200 °C in optB88-vdW. That rate is an upper bound, and the pressure can be several powers of ten off, so any etching, onset or end of growth there is unsure. Near or below the simulated amounts of Br*, DFT's layers rebuild the face or react, so their saturation is unsure, and a real face may go on reacting.", "rev-vdW-DF2": {"outcomes": {"50 to 275 °C": "no growth of WSi2", "300 to 350 °C": "self-limited growth, off the film's composition", "375 °C": "no growth of WSi2", "400 °C": "etching", "425 to 625 °C": "etching; a dose converts or removes nearly all of the main solid within reach, so the amounts may depend on that assumed depth", "650 °C": "unlimited growth, off the film's composition"}, "°C": [100, 150, 200, 250, 300, 350, 400], "W in a cycle": [0, 0, 0, -0.092, 0.56, 0.88, -2.2], "Si in a cycle": [0, -0.13, 0, -0.18, 0, 0, -4.5], "W from the precursor alone": [0, 0, 0, -0.0084, -0.25, "etches all within reach", "etches all within reach"], "still_changing_in_the_last_cycle": "175 °C", "where_the_film_loses_almost_only_Si,_which_can't_last": "150 °C", "earlier_cycles_that_did_grow_where_the_last_doesn't,_if_ten_or_more": {"225 °C": 10}, "at_275_°C_where_the_cycles_give_no_growth": {"left_on_each_nm2": {"Cl*": 4.9, "Br*": 3.4, "H*": 2.1, "WBr3*": 0.86}, "most_limiting_step": "Br* + H* → HBr*, in the dose and purge of WBr5. Its barrier on the bare face is 1.88 eV. Made ten times faster both ways, it raises the growth a few cycles later from -0.054 to 0.82, the most of 16 tried that pile up no residue. Over the last 20 of 200 more cycles the mean growth is 0.82 with that haste, and -0.054 without."}}, "r²SCAN+rVV10": {"outcomes": {"50 to 275 °C": "no growth of WSi2", "300 to 400 °C": "etching", "425 to 650 °C": "etching; a dose converts or removes nearly all of the main solid within reach, so the amounts may depend on that assumed depth"}, "°C": [100, 150, 200, 250, 300, 350, 400], "W in a cycle": [0, 0, 0, -0.0074, -0.34, -0.83, -0.82], "Si in a cycle": [0, 0, 0, -0.015, -0.67, -1.7, -1.6], "W from the precursor alone": [0, 0, 0, 0, -0.023, "etches all within reach", "etches all within reach"], "still_changing_in_the_last_cycle": "125 to 150 °C", "at_275_°C_where_the_cycles_give_no_growth": {"left_on_each_nm2": {"Br*": 6.0, "Cl*": 4.8, "H*": 2.4, "WBr3*": 0.064}}}, "optB88-vdW": {"outcomes": {"50 to 250 °C": "no growth of WSi2", "275 to 350 °C": "etching", "375 to 650 °C": "etching; a dose converts or removes nearly all of the main solid within reach, so the amounts may depend on that assumed depth"}, "°C": [100, 150, 200, 250, 300, 350, 400], "W in a cycle": [0, 0.013, 0, -0.1, -0.53, -0.83, -5.0], "Si in a cycle": [0, -0.038, 0, -0.2, -1.1, -1.7, -10], "W from the precursor alone": [0, 0.0078, 0, -0.0086, -0.37, "etches all within reach", "etches all within reach"], "still_changing_in_the_last_cycle": "175 °C", "at_250_°C_where_the_cycles_give_no_growth": {"left_on_each_nm2": {"Br*": 6.1, "Cl*": 4.9, "H*": 1.3, "WBr3*": 0.069}}}, "RPBE": {"outcomes": {"50 to 325 °C": "no growth of WSi2", "350 to 650 °C": "unlimited growth, off the film's composition"}, "°C": [100, 150, 200, 250, 300, 350, 400], "W in a cycle": [0, 0, -0.032, 0.016, 0.04, 0.36, 0.97], "Si in a cycle": [-0.1, 0, -0.064, 0, 0, 0, 0], "W from the precursor alone": [0, 0, -0.0094, "etches all within reach", "etches all within reach", 0.25, 0.66], "still_changing_in_the_last_cycle": "100 °C", "where_the_film_loses_almost_only_Si,_which_can't_last": "75 °C", "at_325_°C_where_the_cycles_give_no_growth": {"left_on_each_nm2": {"Br*": 4.7, "H*": 0.97, "WBr*": 0.061}, "most_limiting_step": "2 Br* → Br2(g), in the dose and purge of WBr5. Its barrier on the bare face is 3.61 eV. Made ten times faster both ways, it raises the growth a few cycles later from 0.14 to 0.56, the most of 10 tried that pile up no residue. Over the last 20 of 200 more cycles the mean growth is 0.56 with that haste, and 0.14 without."}}, "rev-vdW-DF2, if every adsorbate crowds every other": {"50 to 250 °C": "no growth of WSi2", "275 to 375 °C": "etching", "400 to 625 °C": "etching; a dose converts or removes nearly all of the main solid within reach, so the amounts may depend on that assumed depth", "650 °C": "unlimited growth, off the film's composition"}, "rev-vdW-DF2, if a metal atom can join or leave the film with one halogen, as at a kink": {"50 to 150 °C": "no growth of WSi2", "175 to 225 °C": "etching", "250 to 625 °C": "etching; a dose converts or removes nearly all of the main solid within reach, so the amounts may depend on that assumed depth", "650 °C": "unlimited growth, off the film's composition"}}, "one_simulated_cycle": {"about": "Cycle 6 of rev-vdW-DF2's simulation at 325 °C, on each nm². Only the largest amounts are given.", "doses": [{"dose": "WBr5", "gases_given_off_less_taken_up": {"WBr5(g)": -280, "WBr4(g)": 280, "Br2(g)": 140, "HBr(g)": 1.3, "Br(g)": 0.0061}, "left_after_its_purge": {"Cl*": 4.8, "Br*": 1.9, "WBr3*": 1.8}, "change_in_solids": {"W(s)": -0.76}}, {"dose": "SiHCl3", "gases_given_off_less_taken_up": {"SiHCl3(g)": -0.015, "SiBr2(g)": 0.014, "HBr(g)": 0.014}, "left_after_its_purge": {"Cl*": 4.9, "Br*": 1.8, "WBr3*": 1.8}, "change_in_solids": {}}, {"dose": "H2", "gases_given_off_less_taken_up": {"HBr(g)": 2.4, "H2(g)": -1.9, "HCl(g)": 0.045}, "left_after_its_purge": {"Cl*": 4.8, "Br*": 4.7, "H*": 1.3}, "change_in_solids": {"W(s)": 1.8}}]}, "simulated_window_up_to_400_°C": {"rev-vdW-DF2": "none", "r²SCAN+rVV10": "none", "optB88-vdW": "none", "RPBE": "none", "agreement": "No functional has one.", "rev-vdW-DF2, if every adsorbate crowds every other": "none", "rev-vdW-DF2, if a metal atom can join or leave the film with one halogen, as at a kink": "none", "self-limited growth, without the window's other conditions": {"rev-vdW-DF2": "300 to 350 °C", "r²SCAN+rVV10": "none", "optB88-vdW": "none", "RPBE": "none"}}}